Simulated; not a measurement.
{"formula": "Ba2PdPt3Sb4", "space_group": "P-4m2", "property": "relaxed structure and formation energy", "method": {"name": "r²SCAN", "program": "our DFT code", "known_error": "On compounds other than oxides and halides in our tests, it missed measured formation enthalpies by 0.06 eV per atom and volumes by 1.6% on average. Its competing phases and elements may have used any of our builds. Put on one zero, their energies agreed within 0.13 meV per atom in nine of ten, but about one magnetic run in fifty ended in another state."}, "notes": ["A learned potential took the relaxation's first steps, and DFT finished it. No distortion of lower symmetry was looked for, except any that an order of spins or orbitals brings, so the crystal may be unstable against one.", "The values with spin–orbit coupling rest on a further run, with no atom moved. All the others leave it out. In our tests on six compounds, our DFT code and VASP differed by 0.01 eV per atom on average in the coupling's effect on the formation energy.", "The hull is built from a list of measured and predicted phases of these elements, in the same method. Most of those were relaxed by a learned potential and then loosely by DFT, which in a few left the potential's cell as it was.", "In our tests the cohesive energies of 22 transition metals missed by 0.4 eV per atom on average, and a compound carries its elements' errors in proportion.", "The states at the Fermi level are averaged over about 0.1 eV.", "A label such as Pt1 counts that element's sites, in the structure's order.", "The formation energy is relative to bcc Ba, fcc Pd (ferromagnetic in r²SCAN, unlike the real metal; the moments lower that metal by about 10 meV per Pd atom), fcc Pt and rhombohedral Sb.", "Our list of phases has no other structure of this formula, so none was compared."], "values": {"formation_energy_eV_per_atom": -0.901, "energy_above_hull_meV_per_atom": 0, "cohesive_energy_eV_per_atom": 4.44, "band_gap_eV": 0.0, "states_at_fermi_level_per_eV_per_atom": 0.51, "unenhanced_sommerfeld_coefficient_mJ_per_K2_per_mol_of_atoms": 1.2, "density_g_per_cm3": 9.91, "volume_Å3_per_atom": 24.36, "magnetic_order": "none", "formation_energy_with_spin_orbit_eV_per_atom": -0.88, "band_gap_with_spin_orbit_eV": 0.0, "states_at_fermi_level_with_spin_orbit_per_eV_per_atom": 0.51, "dimensions_of_bonding": 3, "is_polar": false, "nearest_neighbours_Å": {"Pt–Sb": 2.71, "Pd–Sb": 2.73, "Ba–Pd": 3.53}, "neighbours": {"Ba": "2 Pd at 3.53 Å, 6 Pt (2 at 3.53 and 4 at 3.69 Å) and 8 Sb at 3.62 Å [1 more Sb at 3.92 Å]", "Pd": "4 Sb at 2.73 Å, 4 Pt at 3.39 Å and 4 Ba at 3.53 Å", "Pt1": "4 Sb at 2.73 Å, 4 Pd at 3.39 Å and 4 Ba at 3.53 Å", "Pt2": "5 Sb (4 at 2.71 and 1 at 2.73 Å) and 4 Ba at 3.69 Å", "Sb1 and Sb2": "4 Pt at 2.71 Å, 4 Sb at 3.39 Å and 4 Ba at 3.62 Å", "Sb3": "3 Pt at 2.73 Å, 2 Pd at 2.73 Å and 4 Ba at 3.62 Å [1 more Ba at 3.92 Å]"}, "lowest_mixture_of_other_formulas": [{"formula": "BaPt2Sb2", "space_group": "C2/m", "share_of_atoms": 0.75, "formation_energy_eV_per_atom": -0.897, "structure_is_from": "our own calculations"}, {"formula": "BaPd2Sb2", "space_group": "P4/nmm", "share_of_atoms": 0.25, "formation_energy_eV_per_atom": -0.866, "structure_is_from": "the Materials Project"}], "energy_above_that_mixture_meV_per_atom": -12}, "structure": {"cell": {"a": 4.788, "c": 10.625}, "sites": [["Ba", "2g", 0, 0.5, 0.2444], ["Pd", "1a", 0, 0, 0], ["Pt", "1b", 0.5, 0.5, 0], ["Pt", "2g", 0, 0.5, 0.6187], ["Sb", "1c", 0.5, 0.5, 0.5], ["Sb", "1d", 0, 0, 0.5], ["Sb", "2g", 0, 0.5, 0.8758]], "relaxed_in": "r²SCAN", "before_relaxation": {"source": "a calculated one from the Alexandria database", "space_group": "P-4m2", "cell": {"a": 4.829, "c": 10.656}, "sites": [["Ba", "2g", 0, 0.5, 0.2445], ["Pd", "1a", 0, 0, 0], ["Pt", "1b", 0.5, 0.5, 0], ["Pt", "2g", 0, 0.5, 0.6195], ["Sb", "1c", 0.5, 0.5, 0.5], ["Sb", "1d", 0, 0, 0.5], ["Sb", "2g", 0, 0.5, 0.8755]]}}, "notes_on_the_results": {"notes": ["The relaxed crystal is itself among the listed phases, one from Alexandria.", "No lower state came from starting with parallel or opposed spins."]}, "run_times": {"relaxation_and_ground_state": ["The learned potential PET-MAD, first guess at the structure, which DFT may not use (10 atoms): 11 s on 4 vCPUs (AMD EPYC).", "Our DFT code, r²SCAN single point, 10 runs: from 11 s (10 atoms, 128 k-points, light settings) to 56 s (20 atoms, 64 k-points, spin-polarised, light settings) on 4 vCPUs (AMD EPYC), summing to 4.3 min.", "Our DFT code, r²SCAN single point (20 atoms, 64 k-points, spin-polarised, light settings): 25 s on 16 vCPUs (AMD EPYC).", "Our DFT code, r²SCAN relaxation (10 atoms, 192 k-points, 4 steps): 12 s on 16 vCPUs (AMD EPYC).", "Our DFT code, r²SCAN single point with band energies (10 atoms, 192 k-points, bands at 93 k-points): 15 s on 16 vCPUs (AMD EPYC).", "Our DFT code, r²SCAN single point with density of states (10 atoms, 72 k-points, 576-point k-mesh for the density of states): 28 s on 4 vCPUs (AMD EPYC).", "Our DFT code, r²SCAN+SOC single point with density of states (10 atoms, 72 k-points, 576-point k-mesh for the density of states): 29 s on 16 vCPUs (AMD EPYC).", "Together these used 42 vCPU-minutes."]}}